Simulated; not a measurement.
{"pair": "Mg–Nb", "atomic_numbers": [12, 41], "series": ["Short-range repulsion between Mg and another atom", "Short-range repulsion between Nb and another atom"], "about": "The energy of two neutral atoms as they're pushed together, over that of the separate atoms in the same method. It sets how an ion scatters and slows in plasma etching, sputtering and implantation. Each value is that of the lowest electronic state found with the nuclei at rest. A real collision can be too fast to stay in that state, and can eject electrons, and in a solid the neighbours change the last few eV.", "method": "All-electron calculations in PySCF, spin-unrestricted, with scalar relativity (spin-free X2C), Gaussian nuclei, density fitting and no spin–orbit coupling. The basis is Dyall's uncontracted all-electron triple-zeta one, to which we added even-tempered diffuse functions, and d and f functions in its gaps. It has no counterpoise correction. Of the functionals, r²SCAN is the main one, and only ωB97M-V has a term for dispersion.", "search": "At each distance r²SCAN searched the spins and the numbers of filled σ, π, δ and φ orbitals, in the like double-zeta basis, with real orbitals and the symmetry C2v. It moved one electron at a time, tried the neighbouring distances' configurations and orbitals, and tried opposite spins on the two atoms. The other methods ranked up to twelve of its configurations within 2 eV of its lowest, in that basis. Its own lowest few and each of theirs were then run in the triple-zeta basis, where each method gives its lowest. They all start from r²SCAN's orbitals, so they can miss a state that it puts higher or lacks, as where Hartree–Fock would part the two spins further, or slide into another of the same symmetry. No solution's stability was tested, so one may be a saddle point, and too high. For each free atom, up to eight within 2 eV were run in every method. A d-block atom was also run from every high-spin filling of its s and d orbitals, and of their hybrids. Under about 100 eV, Hartree–Fock then made a like search of its own for the pair, and gives the lower of its two results. MP2 and CCSD(T) weren't run on that search's states.", "correlated_methods": "CCSD(T) is unrestricted MP2 in the triple-zeta basis, plus the difference between CCSD(T) and MP2 in the double-zeta one, without its highest empty orbitals. For the pair it's the lowest over the configurations that are lowest in r²SCAN, ωB97M-V or MP2. A run with an amplitude over 0.6 has broken down, and isn't counted, for the pair or for an atom. CCSD(T) also needs the same Hartree–Fock determinant in both bases. So under 100 eV it isn't given where a jump in the difference between their MP2 correlation energies suggests otherwise, as at about 0.2% of points. MP2 and CCSD(T) correlate the outer 33 of the 53 electrons, and are given only at distances where a gap still lies between those and the rest. In MP2 tests of four heavy pairs that freeze shallow shells, that raised the repulsion by up to 4% at 20 to 110 eV, and by up to 16% at a few eV.", "formulas": "ZBL, Kr–C and Molière aren't calculations of this pair. They're the general screened Coulomb formulas that simulators of sputtering and implantation use, with the last two on Firsov's screening length, as in SDTrimSP's manual (Mutzke et al., report IPP 2019-02).", "numerical_checks": "A sample of 89 pairs was searched again, about twice as widely. Atoms with open d shells are the hardest to search, and there is one such atom in 39 of those pairs, and two in 14. Of the sample's 1845 distances, the second search was over 0.05 eV lower at 5 (at worst by 0.08 eV, for Mg–La at 2.2 Å, or 4% of its energy of 2.11 eV), and the first at 4 (at worst by 0.12 eV, for Br–Zr at 2 Å, or 7.1% of its energy of -1.67 eV). At 24 test geometries of 12 pairs, a much finer grid, exact integrals on the same density, and dropping fewer nearly dependent functions each moved r²SCAN's repulsion by at most 0.004 eV, and at most 0.7%.", "lab_check": "This sort of pair hasn't been checked against measurements, which we have only for pairs of noble gases. Pairs of noble gases missed our check against 26 curves of 14 pairs, which were fitted to the scattering of fast beams between 1954 and 1974, and mostly come from one review (Leonas, Sov. Phys. Usp. 15, 266 (1973)). At the middles of those curves, from 0.4 to 78 eV, r²SCAN's closest approach is off by a mean 5.4% (the mark was 5%, the signed mean is +3.7% and the worst 13%), CCSD(T)'s by 5.4% and the ZBL formula's by 9.7%. In its changes between pairs, of a mean 0.61 Å, r²SCAN is off by 21% (the mark was a third), with the right sign in 219 of the 222 over 0.1 Å.", "doubts": ["Some of these results are doubtful; see the notes after them."], "free_atoms_in_r²SCAN": {"Mg": {"spin": 0, "highest_filled_level_eV": -4.82}, "Nb": {"spin": 5, "highest_filled_level_eV": -3.63}}, "energies_eV": [{"distance_Å": 0.2, "r²SCAN": 9233.8, "LDA": 9217.2, "PBE0": 9231.4, "ωB97M-V": 9235.3, "Hartree–Fock": 9247.7, "ZBL": 9052.8, "Kr–C": 8999.1, "Molière": 8724.1}, {"distance_Å": 0.25, "r²SCAN": 5704.4, "LDA": 5690.8, "PBE0": 5702.3, "ωB97M-V": 5705.2, "Hartree–Fock": 5715.0, "MP2": 5706.9, "CCSD(T)": 5708.4, "ZBL": 5611.6, "Kr–C": 5633.0, "Molière": 5568.2}, {"distance_Å": 0.3, "r²SCAN": 3714.3, "LDA": 3702.9, "PBE0": 3712.6, "ωB97M-V": 3715.0, "Hartree–Fock": 3723.0, "MP2": 3715.5, "CCSD(T)": 3716.7, "ZBL": 3679.7, "Kr–C": 3730.5, "Molière": 3794.3}, {"distance_Å": 0.35, "r²SCAN": 2546.2, "LDA": 2536.0, "PBE0": 2544.8, "ωB97M-V": 2546.9, "Hartree–Fock": 2554.1, "MP2": 2546.9, "CCSD(T)": 2548.1, "ZBL": 2515.5, "Kr–C": 2571.0, "Molière": 2706.7}, {"distance_Å": 0.4, "r²SCAN": 1825.1, "LDA": 1815.8, "PBE0": 1823.9, "ωB97M-V": 1825.7, "Hartree–Fock": 1832.6, "MP2": 1825.7, "CCSD(T)": 1826.9, "ZBL": 1776.6, "Kr–C": 1826.1, "Molière": 1995.5}, {"distance_Å": 0.45, "r²SCAN": 1346.7, "LDA": 1338.7, "PBE0": 1345.7, "ωB97M-V": 1347.3, "Hartree–Fock": 1353.8, "MP2": 1347.2, "CCSD(T)": 1348.3, "ZBL": 1288.1, "Kr–C": 1328.6, "Molière": 1506.9}, {"distance_Å": 0.5, "r²SCAN": 997.3, "LDA": 990.9, "PBE0": 996.5, "ωB97M-V": 997.9, "Hartree–Fock": 1002.8, "MP2": 997.2, "CCSD(T)": 998.0, "ZBL": 954.3, "Kr–C": 986.0, "Molière": 1158.5}, {"distance_Å": 0.6, "r²SCAN": 553.4, "LDA": 548.4, "PBE0": 552.6, "ωB97M-V": 553.2, "Hartree–Fock": 556.4, "MP2": 552.6, "CCSD(T)": 552.6, "ZBL": 551.3, "Kr–C": 569.7, "Molière": 711.2}, {"distance_Å": 0.7, "r²SCAN": 328.9, "LDA": 324.8, "PBE0": 328.3, "ωB97M-V": 328.7, "Hartree–Fock": 331.8, "MP2": 328.2, "CCSD(T)": 328.2, "ZBL": 335.4, "Kr–C": 346.2, "Molière": 452.0}, {"distance_Å": 0.8, "r²SCAN": 210.9, "LDA": 207.2, "PBE0": 210.3, "ωB97M-V": 210.5, "Hartree–Fock": 213.8, "MP2": 210.3, "CCSD(T)": 210.2, "ZBL": 212.1, "Kr–C": 218.6, "Molière": 294.0}, {"distance_Å": 0.9, "r²SCAN": 142.4, "LDA": 139.0, "PBE0": 142.0, "ωB97M-V": 142.1, "Hartree–Fock": 146.2, "MP2": 141.9, "CCSD(T)": 142.0, "ZBL": 138.2, "Kr–C": 142.3, "Molière": 194.5}, {"distance_Å": 1.0, "r²SCAN": 97.25, "LDA": 94.76, "PBE0": 97.16, "ωB97M-V": 97.51, "Hartree–Fock": 100.6, "MP2": 97.43, "CCSD(T)": 97.54, "ZBL": 92.2, "Kr–C": 94.72, "Molière": 130.4}, {"distance_Å": 1.1, "r²SCAN": 65.97, "LDA": 63.77, "PBE0": 65.9, "ωB97M-V": 66.19, "Hartree–Fock": 68.52, "MP2": 66.06, "CCSD(T)": 66.18, "ZBL": 62.78, "Kr–C": 64.21, "Molière": 88.26}, {"distance_Å": 1.2, "r²SCAN": 44.46, "LDA": 42.44, "PBE0": 44.34, "ωB97M-V": 44.5, "Hartree–Fock": 46.79, "MP2": 44.36, "CCSD(T)": 44.52, "ZBL": 43.5, "Kr–C": 44.15, "Molière": 60.26}, {"distance_Å": 1.3, "r²SCAN": 29.93, "LDA": 28.22, "PBE0": 29.86, "ωB97M-V": 29.96, "Hartree–Fock": 32.27, "MP2": 29.9, "CCSD(T)": 29.95, "ZBL": 30.62, "Kr–C": 30.7, "Molière": 41.43}, {"distance_Å": 1.4, "r²SCAN": 20.44, "LDA": 18.94, "PBE0": 20.43, "ωB97M-V": 20.35, "Hartree–Fock": 22.65, "MP2": 20.36, "CCSD(T)": 20.33, "ZBL": 21.87, "Kr–C": 21.54, "Molière": 28.65}, {"distance_Å": 1.5, "r²SCAN": 14.18, "LDA": 12.82, "PBE0": 14.2, "ωB97M-V": 14.03, "Hartree–Fock": 16.03, "MP2": 14.04, "CCSD(T)": 13.99, "ZBL": 15.83, "Kr–C": 15.22, "Molière": 19.92}, {"distance_Å": 1.6, "r²SCAN": 9.848, "LDA": 8.88, "PBE0": 10.01, "ωB97M-V": 9.93, "Hartree–Fock": 11.36, "MP2": 9.933, "CCSD(T)": 9.874, "ZBL": 11.59, "Kr–C": 10.82, "Molière": 13.91}, {"distance_Å": 1.8, "r²SCAN": 4.516, "LDA": 3.926, "PBE0": 4.683, "ωB97M-V": 4.841, "Hartree–Fock": 5.81, "MP2": 4.776, "CCSD(T)": 4.792, "ZBL": 6.431, "Kr–C": 5.546, "Molière": 6.859}, {"distance_Å": 2.0, "r²SCAN": 1.82, "LDA": 1.308, "PBE0": 1.975, "ωB97M-V": 2.153, "Hartree–Fock": 2.998, "MP2": 2.105, "CCSD(T)": 2.095, "ZBL": 3.707, "Kr–C": 2.885, "Molière": 3.425}, {"distance_Å": 2.2, "r²SCAN": 0.442, "LDA": -0.028, "PBE0": 0.591, "ωB97M-V": 0.787, "Hartree–Fock": 1.55, "MP2": 0.756, "CCSD(T)": 0.716, "ZBL": 2.206, "Kr–C": 1.518, "Molière": 1.727}, {"distance_Å": 2.4, "r²SCAN": -0.212, "LDA": -0.65, "PBE0": -0.062, "ωB97M-V": 0.145, "Hartree–Fock": 0.852, "MP2": 0.092, "CCSD(T)": 0.019, "ZBL": 1.347, "Kr–C": 0.806, "Molière": 0.878}, {"distance_Å": 2.6, "r²SCAN": -0.466, "LDA": -0.888, "PBE0": -0.359, "ωB97M-V": -0.213, "Hartree–Fock": 0.394, "MP2": -0.36, "CCSD(T)": -0.39, "ZBL": 0.84, "Kr–C": 0.431, "Molière": 0.45}], "closest_approach": {"about": "The turning point of a head-on collision with that energy in the centre-of-mass frame, by interpolating each method's energies.", "values": [{"energy_eV": 1, "distance_Å": {"r²SCAN": 2.101, "LDA": 2.035, "PBE0": 2.124, "ωB97M-V": 2.157, "Hartree–Fock": 2.349, "MP2": 2.151, "CCSD(T)": 2.146, "ZBL": 2.525, "Kr–C": 2.331, "Molière": 2.362}, "formulas'_errors_in_%_of_r²SCAN's_distance": {"ZBL": 20.2, "Kr–C": 11.0, "Molière": 12.4}, "of_the_methods_but_Hartree–Fock": {"spread_in_%_of_r²SCAN's_distance": 5.8, "against_ZBL": "all stop the atoms closer together"}}, {"energy_eV": 3, "distance_Å": {"r²SCAN": 1.896, "LDA": 1.857, "PBE0": 1.908, "ωB97M-V": 1.922, "Hartree–Fock": 2.0, "MP2": 1.917, "CCSD(T)": 1.917, "ZBL": 2.08, "Kr–C": 1.988, "Molière": 2.038}, "formulas'_errors_in_%_of_r²SCAN's_distance": {"ZBL": 9.7, "Kr–C": 4.9, "Molière": 7.5}, "of_the_methods_but_Hartree–Fock": {"spread_in_%_of_r²SCAN's_distance": 3.4, "against_ZBL": "all stop the atoms closer together"}}, {"energy_eV": 10, "distance_Å": {"r²SCAN": 1.596, "LDA": 1.568, "PBE0": 1.6, "ωB97M-V": 1.598, "Hartree–Fock": 1.637, "MP2": 1.598, "CCSD(T)": 1.596, "ZBL": 1.649, "Kr–C": 1.623, "Molière": 1.693}, "formulas'_errors_in_%_of_r²SCAN's_distance": {"ZBL": 3.3, "Kr–C": 1.7, "Molière": 6.1}, "of_the_methods_but_Hartree–Fock": {"spread_in_%_of_r²SCAN's_distance": 2.0, "against_ZBL": "all stop the atoms closer together"}}, {"energy_eV": 30, "distance_Å": {"r²SCAN": 1.299, "LDA": 1.285, "PBE0": 1.299, "ωB97M-V": 1.3, "Hartree–Fock": 1.32, "MP2": 1.299, "CCSD(T)": 1.3, "ZBL": 1.306, "Kr–C": 1.306, "Molière": 1.387}, "formulas'_errors_in_%_of_r²SCAN's_distance": {"ZBL": 0.5, "Kr–C": 0.5, "Molière": 6.8}, "of_the_methods_but_Hartree–Fock": {"spread_in_%_of_r²SCAN's_distance": 1.1, "against_ZBL": "all stop the atoms closer together"}}, {"energy_eV": 100, "distance_Å": {"r²SCAN": 0.993, "LDA": 0.986, "PBE0": 0.992, "ωB97M-V": 0.993, "Hartree–Fock": 1.001, "MP2": 0.993, "CCSD(T)": 0.993, "ZBL": 0.98, "Kr–C": 0.986, "Molière": 1.068}, "formulas'_errors_in_%_of_r²SCAN's_distance": {"ZBL": -1.3, "Kr–C": -0.6, "Molière": 7.6}, "of_the_methods_but_Hartree–Fock": {"spread_in_%_of_r²SCAN's_distance": 0.7, "against_ZBL": "all stop the atoms farther apart"}}, {"energy_eV": 300, "distance_Å": {"r²SCAN": 0.72, "LDA": 0.717, "PBE0": 0.719, "ωB97M-V": 0.719, "Hartree–Fock": 0.722, "MP2": 0.719, "CCSD(T)": 0.719, "ZBL": 0.724, "Kr–C": 0.73, "Molière": 0.795}, "formulas'_errors_in_%_of_r²SCAN's_distance": {"ZBL": 0.6, "Kr–C": 1.5, "Molière": 10.5}, "of_the_methods_but_Hartree–Fock": {"spread_in_%_of_r²SCAN's_distance": 0.4, "against_ZBL": "all stop the atoms closer together"}}, {"energy_eV": 1000, "distance_Å": {"r²SCAN": 0.4996, "LDA": 0.4985, "PBE0": 0.4994, "ωB97M-V": 0.4997, "Hartree–Fock": 0.5, "MP2": 0.4995, "CCSD(T)": 0.4997, "ZBL": 0.492, "Kr–C": 0.4976, "Molière": 0.529}, "formulas'_errors_in_%_of_r²SCAN's_distance": {"ZBL": -1.5, "Kr–C": -0.4, "Molière": 5.9}, "of_the_methods_but_Hartree–Fock": {"spread_in_%_of_r²SCAN's_distance": 0.2, "against_ZBL": "all stop the atoms farther apart"}}, {"energy_eV": 3000, "distance_Å": {"r²SCAN": 0.3275, "LDA": 0.327, "PBE0": 0.3274, "ωB97M-V": 0.3275, "Hartree–Fock": 0.3279, "MP2": 0.3275, "CCSD(T)": 0.3276, "ZBL": 0.3263, "Kr–C": 0.3287, "Molière": 0.3342}, "formulas'_errors_in_%_of_r²SCAN's_distance": {"ZBL": -0.4, "Kr–C": 0.4, "Molière": 2.0}, "of_the_methods_but_Hartree–Fock": {"spread_in_%_of_r²SCAN's_distance": 0.2, "against_ZBL": "all stop the atoms farther apart"}}]}, "momentum_transfer_cross_section": {"about": "The classical scattering integral of 1 − cos θ over the impact area, at that energy in the centre-of-mass frame, by our own quadrature. A calculated curve counts only where it's positive, so the pair's attraction is left out. The nuclear stopping is the energy that the moving atom loses to one at rest, integrated over the impact area, and so is that area times half its loss in a head-on collision. It's for the elements' mean masses, and leaves out electronic stopping.", "values": [{"energy_eV": 100, "area_Å²": {"r²SCAN": 3.71, "LDA": 3.65, "PBE0": 3.7, "ωB97M-V": 3.71, "Hartree–Fock": 3.77, "MP2": 3.7, "CCSD(T)": 3.71, "ZBL": 3.61, "Kr–C": 3.66, "Molière": 4.23}, "formulas'_errors_in_%_of_r²SCAN's_area": {"ZBL": -2.7, "Kr–C": -1.4, "Molière": 14.1}, "nuclear_stopping": {"Mg on Nb": {"energy_in_the_laboratory_eV": 126, "eV_Å²": {"r²SCAN": 154.0, "ZBL": 150.0}}, "Nb on Mg": {"energy_in_the_laboratory_eV": 482, "eV_Å²": {"r²SCAN": 588.0, "ZBL": 572.0}}}}, {"energy_eV": 300, "area_Å²": {"r²SCAN": 2.06, "LDA": 2.04, "PBE0": 2.06, "ωB97M-V": 2.06, "Hartree–Fock": 2.08, "MP2": 2.06, "CCSD(T)": 2.06, "ZBL": 2.04, "Kr–C": 2.08, "Molière": 2.46}, "formulas'_errors_in_%_of_r²SCAN's_area": {"ZBL": -1.0, "Kr–C": 0.8, "Molière": 19.5}, "nuclear_stopping": {"Mg on Nb": {"energy_in_the_laboratory_eV": 378, "eV_Å²": {"r²SCAN": 256.0, "ZBL": 254.0}}, "Nb on Mg": {"energy_in_the_laboratory_eV": 1447, "eV_Å²": {"r²SCAN": 980.0, "ZBL": 970.0}}}}, {"energy_eV": 1000, "area_Å²": {"r²SCAN": 0.998, "LDA": 0.993, "PBE0": 0.997, "ωB97M-V": 0.997, "Hartree–Fock": 1.0, "MP2": 0.997, "CCSD(T)": 0.997, "ZBL": 0.988, "Kr–C": 1.01, "Molière": 1.18}, "formulas'_errors_in_%_of_r²SCAN's_area": {"ZBL": -0.9, "Kr–C": 1.3, "Molière": 17.9}, "nuclear_stopping": {"Mg on Nb": {"energy_in_the_laboratory_eV": 1262, "eV_Å²": {"r²SCAN": 414.0, "ZBL": 410.0}}, "Nb on Mg": {"energy_in_the_laboratory_eV": 4823, "eV_Å²": {"r²SCAN": 1580.0, "ZBL": 1570.0}}}}, {"energy_eV": 3000, "area_Å²": {"r²SCAN": 0.468, "LDA": 0.466, "PBE0": 0.468, "ωB97M-V": 0.468, "Hartree–Fock": 0.469, "MP2": 0.468, "CCSD(T)": 0.468, "ZBL": 0.459, "Kr–C": 0.469, "Molière": 0.509}, "formulas'_errors_in_%_of_r²SCAN's_area": {"ZBL": -1.9, "Kr–C": 0.1, "Molière": 8.6}, "nuclear_stopping": {"Mg on Nb": {"energy_in_the_laboratory_eV": 3785, "eV_Å²": {"r²SCAN": 582.0, "ZBL": 571.0}}, "Nb on Mg": {"energy_in_the_laboratory_eV": 14468, "eV_Å²": {"r²SCAN": 2230.0, "ZBL": 2180.0}}}}]}, "electronic_states": {"about": "In r²SCAN. The screening is the energy as a share of the bare nuclei's repulsion. The spin is the excess of electrons with one spin over those with the other, or 2S. Where S² is well over S(S + 1), the determinant mixes several spin states, and its spin needn't be the true ground state's. Other methods' spins are given where their lowest configuration's differs. A dipole is positive if the second atom's end is. The next configuration's energy is over the lowest's, and is given only where one that was run lies within 1 eV. It has to differ in its numbers of σ, π, δ or φ electrons, or of doubly filled orbitals.", "values": [{"distance_Å": 0.2, "screening": 0.261, "electrons": "23 σ, 22 π, 8 δ", "spin": 3, "S²": 3.75, "highest_filled_level_eV": -3.2, "dipole_D": -0.68, "next_configuration_eV": 0.94, "starts_tried": 15}, {"distance_Å": 0.25, "screening": 0.201, "electrons": "22 σ, 23 π, 8 δ", "spin": 1, "S²": 0.75, "highest_filled_level_eV": -2.25, "dipole_D": 1.38, "spin_in_other_methods": {"Hartree–Fock": 3}, "starts_tried": 11}, {"distance_Å": 0.3, "screening": 0.157, "electrons": "22 σ, 23 π, 8 δ", "spin": 1, "S²": 0.75, "highest_filled_level_eV": -2.84, "dipole_D": 1.94, "starts_tried": 11}, {"distance_Å": 0.35, "screening": 0.126, "electrons": "22 σ, 23 π, 8 δ", "spin": 1, "S²": 0.75, "highest_filled_level_eV": -2.72, "dipole_D": 2.93, "spin_in_other_methods": {"Hartree–Fock": 3}, "starts_tried": 11}, {"distance_Å": 0.4, "screening": 0.103, "electrons": "22 σ, 23 π, 8 δ", "spin": 1, "S²": 0.75, "highest_filled_level_eV": -2.48, "dipole_D": 4.01, "spin_in_other_methods": {"Hartree–Fock": 3}, "next_configuration_eV": 0.62, "starts_tried": 12}, {"distance_Å": 0.45, "screening": 0.0855, "electrons": "23 σ, 22 π, 8 δ", "spin": 3, "S²": 3.76, "highest_filled_level_eV": -3.35, "dipole_D": -2.12, "spin_in_other_methods": {"LDA": 1}, "next_configuration_eV": 0.27, "starts_tried": 12}, {"distance_Å": 0.5, "screening": 0.0704, "electrons": "23 σ, 22 π, 8 δ", "spin": 3, "S²": 3.76, "highest_filled_level_eV": -4.27, "dipole_D": 2.3, "starts_tried": 14}, {"distance_Å": 0.6, "screening": 0.0469, "electrons": "24 σ, 21 π, 8 δ", "spin": 1, "S²": 0.81, "highest_filled_level_eV": -3.79, "dipole_D": 3.73, "spin_in_other_methods": {"Hartree–Fock": 3}, "next_configuration_eV": 0.28, "starts_tried": 14}, {"distance_Å": 0.7, "screening": 0.0325, "electrons": "24 σ, 21 π, 8 δ", "spin": 1, "S²": 0.79, "highest_filled_level_eV": -3.59, "dipole_D": 3.83, "spin_in_other_methods": {"Hartree–Fock": 3}, "next_configuration_eV": 0.66, "starts_tried": 12}, {"distance_Å": 0.8, "screening": 0.0238, "electrons": "24 σ, 21 π, 8 δ", "spin": 1, "S²": 0.78, "highest_filled_level_eV": -3.35, "dipole_D": 3.72, "next_configuration_eV": 0.42, "starts_tried": 14}, {"distance_Å": 0.9, "screening": 0.0181, "electrons": "24 σ, 21 π, 8 δ", "spin": 1, "S²": 0.76, "highest_filled_level_eV": -3.14, "dipole_D": 2.41, "next_configuration_eV": 0.69, "starts_tried": 17}, {"distance_Å": 1.0, "screening": 0.0137, "electrons": "24 σ, 22 π, 7 δ", "spin": 3, "S²": 3.82, "highest_filled_level_eV": -3.68, "dipole_D": 1.41, "spin_in_other_methods": {"Hartree–Fock": 5}, "next_configuration_eV": 0.81, "starts_tried": 17}, {"distance_Å": 1.1, "screening": 0.0102, "electrons": "24 σ, 22 π, 7 δ", "spin": 3, "S²": 3.83, "highest_filled_level_eV": -2.97, "dipole_D": 1.23, "spin_in_other_methods": {"Hartree–Fock": 5}, "next_configuration_eV": 0.39, "starts_tried": 24}, {"distance_Å": 1.2, "screening": 0.00753, "electrons": "24 σ, 23 π, 6 δ", "spin": 3, "S²": 3.93, "highest_filled_level_eV": -2.88, "dipole_D": 1.49, "spin_in_other_methods": {"Hartree–Fock": 5}, "next_configuration_eV": 0.37, "starts_tried": 21}, {"distance_Å": 1.3, "screening": 0.00549, "electrons": "24 σ, 23 π, 6 δ", "spin": 3, "S²": 3.95, "highest_filled_level_eV": -3.14, "dipole_D": 1.64, "spin_in_other_methods": {"Hartree–Fock": 5}, "next_configuration_eV": 0.41, "starts_tried": 23}, {"distance_Å": 1.4, "screening": 0.00404, "electrons": "24 σ, 23 π, 6 δ", "spin": 3, "S²": 3.98, "highest_filled_level_eV": -3.34, "dipole_D": 1.81, "spin_in_other_methods": {"LDA": 1, "ωB97M-V": 1, "Hartree–Fock": 5, "MP2": 1, "CCSD(T)": 1}, "next_configuration_eV": 0.09, "starts_tried": 22}, {"distance_Å": 1.5, "screening": 0.003, "electrons": "24 σ, 24 π, 5 δ", "spin": 1, "S²": 0.86, "highest_filled_level_eV": -3.89, "dipole_D": 1.47, "spin_in_other_methods": {"Hartree–Fock": 5}, "next_configuration_eV": 0.09, "starts_tried": 21}, {"distance_Å": 1.6, "screening": 0.00222, "electrons": "25 σ, 22 π, 6 δ", "spin": 5, "S²": 8.97, "highest_filled_level_eV": -3.69, "dipole_D": 1.42, "spin_in_other_methods": {"LDA": 1, "ωB97M-V": 1, "MP2": 1, "CCSD(T)": 1}, "next_configuration_eV": 0.22, "starts_tried": 24}, {"distance_Å": 1.8, "screening": 0.00115, "electrons": "25 σ, 22 π, 6 δ", "spin": 5, "S²": 9.03, "highest_filled_level_eV": -3.66, "dipole_D": 1.72, "next_configuration_eV": 0.67, "starts_tried": 16}, {"distance_Å": 2.0, "screening": 0.000514, "electrons": "25 σ, 22 π, 6 δ", "spin": 5, "S²": 9.06, "highest_filled_level_eV": -3.37, "dipole_D": 1.55, "next_configuration_eV": 0.76, "starts_tried": 19}, {"distance_Å": 2.2, "screening": 0.000137, "electrons": "25 σ, 22 π, 6 δ", "spin": 5, "S²": 9.07, "highest_filled_level_eV": -3.2, "dipole_D": 1.06, "next_configuration_eV": 0.51, "starts_tried": 17}, {"distance_Å": 2.4, "screening": -7.19e-05, "electrons": "25 σ, 22 π, 6 δ", "spin": 5, "S²": 9.07, "highest_filled_level_eV": -3.11, "dipole_D": 0.39, "next_configuration_eV": 0.24, "starts_tried": 19}, {"distance_Å": 2.6, "screening": -0.000171, "electrons": "25 σ, 22 π, 6 δ", "spin": 5, "S²": 9.04, "highest_filled_level_eV": -3.09, "dipole_D": -0.46, "next_configuration_eV": 0.04, "starts_tried": 19}]}, "convergence_with_the_basis": [{"distance_Å": 0.35, "r²SCAN_eV": {"double_zeta": 2565.6, "triple_zeta": 2546.2, "quadruple_zeta": 2544.1}, "triple_over_quadruple_in_%": 0.1}, {"distance_Å": 0.7, "r²SCAN_eV": {"double_zeta": 331.0, "triple_zeta": 328.9, "quadruple_zeta": 328.4}, "triple_over_quadruple_in_%": 0.2}, {"distance_Å": 1.3, "r²SCAN_eV": {"double_zeta": 30.13, "triple_zeta": 29.93, "quadruple_zeta": 29.88}, "triple_over_quadruple_in_%": 0.2}, {"distance_Å": 1.8, "r²SCAN_eV": {"double_zeta": 4.556, "triple_zeta": 4.516, "quadruple_zeta": 4.511}, "triple_over_quadruple_in_%": 0.1}], "against_VASP": {"about": "How close VASP's PAW files can come. These are other runs than those above: r²SCAN without spin and with Fermi smearing of 0.3 eV, for the pair and its atoms, so that both codes treat spin and occupations alike. The values are free energies. VASP had its PBE-made files, a cubic box of 11 Å and the stated cutoff. Its error is against PySCF with all electrons, and includes those of its frozen cores, its overlapping spheres, its cutoff and its box, and that of PySCF's basis. The box's reached 3.5% in tests with Cs, at 3 eV. VASP's error is given as a percentage only where the all-electron repulsion is over 3 eV. A null is a run that didn't converge or finish, as VASP's may not where its spheres overlap far.", "values": [{"distance_Å": 0.8, "all_electrons_eV": 208.6, "VASP_eV": {"Mg and Nb_pv at 400 eV": 86.23, "Mg_pv and Nb_sv at 500 eV": 219.4, "Mg_sv_GW and Nb_sv_GW at 900 eV": 239.1}, "error_in_%": {"Mg and Nb_pv at 400 eV": -58.7, "Mg_pv and Nb_sv at 500 eV": 5.2, "Mg_sv_GW and Nb_sv_GW at 900 eV": 14.6}}, {"distance_Å": 0.9, "all_electrons_eV": 140.2, "VASP_eV": {"Mg and Nb_pv at 400 eV": 62.49, "Mg_pv and Nb_sv at 500 eV": 141.4, "Mg_sv_GW and Nb_sv_GW at 900 eV": 151.7}, "error_in_%": {"Mg and Nb_pv at 400 eV": -55.4, "Mg_pv and Nb_sv at 500 eV": 0.9, "Mg_sv_GW and Nb_sv_GW at 900 eV": 8.3}}, {"distance_Å": 1.0, "all_electrons_eV": 95.83, "VASP_eV": {"Mg and Nb_pv at 400 eV": 46.66, "Mg_pv and Nb_sv at 500 eV": 89.87, "Mg_sv_GW and Nb_sv_GW at 900 eV": 99.65}, "error_in_%": {"Mg and Nb_pv at 400 eV": -51.3, "Mg_pv and Nb_sv at 500 eV": -6.2, "Mg_sv_GW and Nb_sv_GW at 900 eV": 4.0}}, {"distance_Å": 1.1, "all_electrons_eV": 64.86, "VASP_eV": {"Mg and Nb_pv at 400 eV": 35.67, "Mg_pv and Nb_sv at 500 eV": 58.2, "Mg_sv_GW and Nb_sv_GW at 900 eV": 66.34}, "error_in_%": {"Mg and Nb_pv at 400 eV": -45.0, "Mg_pv and Nb_sv at 500 eV": -10.3, "Mg_sv_GW and Nb_sv_GW at 900 eV": 2.3}}, {"distance_Å": 1.2, "all_electrons_eV": 43.08, "VASP_eV": {"Mg and Nb_pv at 400 eV": 27.29, "Mg_pv and Nb_sv at 500 eV": 39.01, "Mg_sv_GW and Nb_sv_GW at 900 eV": 43.77}, "error_in_%": {"Mg and Nb_pv at 400 eV": -36.7, "Mg_pv and Nb_sv at 500 eV": -9.5, "Mg_sv_GW and Nb_sv_GW at 900 eV": 1.6}}, {"distance_Å": 1.3, "all_electrons_eV": 28.3, "VASP_eV": {"Mg and Nb_pv at 400 eV": 20.56, "Mg_pv and Nb_sv at 500 eV": 26.95, "Mg_sv_GW and Nb_sv_GW at 900 eV": 28.63}, "error_in_%": {"Mg and Nb_pv at 400 eV": -27.4, "Mg_pv and Nb_sv at 500 eV": -4.8, "Mg_sv_GW and Nb_sv_GW at 900 eV": 1.2}}, {"distance_Å": 1.4, "all_electrons_eV": 18.57, "VASP_eV": {"Mg and Nb_pv at 400 eV": 15.18, "Mg_pv and Nb_sv at 500 eV": 18.68, "Mg_sv_GW and Nb_sv_GW at 900 eV": 18.74}, "error_in_%": {"Mg and Nb_pv at 400 eV": -18.3, "Mg_pv and Nb_sv at 500 eV": 0.6, "Mg_sv_GW and Nb_sv_GW at 900 eV": 0.9}}, {"distance_Å": 1.5, "all_electrons_eV": 12.25, "VASP_eV": {"Mg and Nb_pv at 400 eV": 10.96, "Mg_pv and Nb_sv at 500 eV": 12.74, "Mg_sv_GW and Nb_sv_GW at 900 eV": 12.35}, "error_in_%": {"Mg and Nb_pv at 400 eV": -10.6, "Mg_pv and Nb_sv at 500 eV": 4.0, "Mg_sv_GW and Nb_sv_GW at 900 eV": 0.8}}, {"distance_Å": 1.6, "all_electrons_eV": 8.134, "VASP_eV": {"Mg and Nb_pv at 400 eV": 7.724, "Mg_pv and Nb_sv at 500 eV": 8.528, "Mg_sv_GW and Nb_sv_GW at 900 eV": 8.191}, "error_in_%": {"Mg and Nb_pv at 400 eV": -5.0, "Mg_pv and Nb_sv at 500 eV": 4.9, "Mg_sv_GW and Nb_sv_GW at 900 eV": 0.7}}, {"distance_Å": 1.8, "all_electrons_eV": 3.465, "VASP_eV": {"Mg and Nb_pv at 400 eV": 3.459, "Mg_pv and Nb_sv at 500 eV": 3.576, "Mg_sv_GW and Nb_sv_GW at 900 eV": 3.49}, "error_in_%": {"Mg and Nb_pv at 400 eV": -0.2, "Mg_pv and Nb_sv at 500 eV": 3.2, "Mg_sv_GW and Nb_sv_GW at 900 eV": 0.7}}, {"distance_Å": 2.0, "all_electrons_eV": 1.105, "VASP_eV": {"Mg and Nb_pv at 400 eV": 1.115, "Mg_pv and Nb_sv at 500 eV": 1.145, "Mg_sv_GW and Nb_sv_GW at 900 eV": 1.119}}]}, "notes_on_the_results": {"doubts": ["At 0.6, 0.7, 0.8 Å a coupled-cluster amplitude is over 0.25, so one determinant describes the pair poorly, and MP2 and CCSD(T) are less sure there."]}, "run_times": ["a free atom's levels in PySCF, in r²SCAN and then Hartree–Fock, to choose its frozen core, 2 runs (1 atoms): 2 to 13 s each on 16 vCPUs (AMD EPYC).", "all-electron runs of a free atom in PySCF: a search of its configurations in r²SCAN, and then LDA, PBE0, ωB97M-V, Hartree–Fock, MP2 and CCSD(T), 2 runs (1 atoms): 10 to 364 s each on 16 vCPUs (AMD EPYC).", "all-electron runs of the pair at each distance in PySCF: a search of its configurations in r²SCAN, and then LDA, PBE0, ωB97M-V, Hartree–Fock, MP2 and CCSD(T) (2 atoms): 4,144 s on 32 vCPUs (Intel Xeon).", "a search of the pair's configurations, in all-electron Hartree–Fock in PySCF (2 atoms): 1,402 s on 16 vCPUs (AMD EPYC).", "all-electron runs of a free atom in PySCF, from each high-spin filling of its s and d orbitals: r²SCAN, LDA, PBE0, ωB97M-V, Hartree–Fock, MP2 and CCSD(T) (1 atoms): 454 s on 16 vCPUs (Intel Xeon).", "all-electron r²SCAN single points without spin in PySCF, of the pair and its atoms (2 atoms): 71 s on 16 vCPUs (AMD EPYC)."]}